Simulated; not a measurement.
{"formula": "Cu2GeTeS2", "space_group": "Imm2", "property": "relaxed structure and formation energy", "method": {"name": "r²SCAN", "program": "dft", "known_error": "On compounds other than oxides and halides in our tests, it missed measured formation enthalpies by 0.06 eV per atom and volumes by 1.6% on average. Its competing phases and elements may have used any of our builds. Put on one zero, their energies agreed within 0.13 meV per atom in nine of ten, but about one magnetic run in fifty ended in another state."}, "notes": ["A learned potential took the relaxation's first steps, and DFT finished it. No distortion of lower symmetry was looked for, except any that an order of spins or orbitals brings, so the crystal may be unstable against one.", "The values with spin–orbit coupling rest on a further run, with no atom moved. All the others leave it out.", "The hull is built from a list of measured and predicted phases of these elements, in the same method. Most of those were relaxed by a learned potential and then loosely by DFT, which in a few left the potential's cell as it was.", "In our tests the cohesive energies of 22 transition metals missed by 0.4 eV per atom on average, and a compound carries its elements' errors in proportion.", "The formation energy is relative to fcc Cu, diamond Ge, trigonal Te and orthorhombic S₈.", "Our list of phases has no other structure of this formula, so none was compared.", "r²SCAN puts Cu's and Ag's filled d levels too high, so such a compound's gap is typically 0.6 to 1.1 eV too narrow, and can close."], "caution": "Some of these results are doubtful; see the notes after them.", "values": {"formation_energy_eV_per_atom": -0.301, "energy_above_hull_meV_per_atom": 25, "cohesive_energy_eV_per_atom": 3.61, "band_gap_eV": 0.34, "gap_is_direct": false, "least_direct_gap_eV": 0.47, "density_g_per_cm3": 5.19, "volume_Å3_per_atom": 20.86, "magnetic_order": "none", "formation_energy_with_spin_orbit_eV_per_atom": -0.298, "band_gap_with_spin_orbit_eV": 0.35, "least_direct_gap_with_spin_orbit_eV": 0.49, "dimensions_of_bonding": 3, "is_polar": true, "nearest_neighbours_Å": {"Ge–S": 2.25, "Cu–S": 2.3, "Cu–Te": 2.61}, "neighbours": {"Cu": "3 S at 2.30 Å and 1 Te at 2.61 Å [CuS₃Te tetrahedron, angles 101 to 117°]", "Ge": "2 S at 2.25 Å (121° apart) and 2 Te at 2.62 Å [GeS₂Te₂ tetrahedron, angles 97 to 121°]", "Te": "2 Cu at 2.61 Å and 2 Ge at 2.62 Å", "S": "1 Ge at 2.25 Å and 3 Cu at 2.30 Å"}, "shortest_distances_of_other_pairs_Å": {"Cu–Ge": 3.65, "Cu–Cu": 3.72, "Ge–Ge": 3.93}, "lowest_mixture_of_other_formulas": [{"formula": "Cu5Ge2S7", "space_group": "C2", "share_of_atoms": 0.667, "formation_energy_eV_per_atom": -0.427, "structure_is_by_analogy": true}, {"formula": "Cu5Ge2Te7", "space_group": "C2", "share_of_atoms": 0.267, "formation_energy_eV_per_atom": -0.136, "structure_is_by_analogy": true}, {"formula": "GeTe", "space_group": "R-3m", "share_of_atoms": 0.067, "formation_energy_eV_per_atom": -0.066, "structure_is_from": "Alexandria"}], "energy_above_that_mixture_meV_per_atom": 25}, "structure": {"cell": {"a": 3.933, "b": 11.466, "c": 5.55}, "sites": [["Cu", "4d", 0, 0.3153, 0], ["Ge", "2a", 0, 0, 0.0869], ["Te", "2b", 0, 0.5, 0.2739], ["S", "4d", 0, 0.1706, 0.2858]], "relaxed_in": "r²SCAN", "before_relaxation": {"source": "a calculated one, made by putting other elements into a structure from the Materials Project or the Crystallography Open Database and relaxing it with the learned potential PET-OMat", "space_group": "Imm2", "cell": {"a": 3.971, "b": 11.63, "c": 5.536}, "sites": [["Cu", "4d", 0, 0.3136, 0], ["Ge", "2a", 0, 0, 0.0872], ["Te", "2b", 0, 0.5, 0.2705], ["S", "4d", 0, 0.171, 0.2885]]}}, "notes_on_the_results": {"notes": ["With a gap as narrow as this crystal's, r²SCAN can put the wrong valley lowest, as it does in Ge.", "Through its 1 Te and 3 S, Cu shares corners with 7 Cu (Cu–S/Te–Cu 108 to 117°) and 5 Ge. Through its 2 Te and 2 S, Ge shares corners with 10 Cu and 2 Ge (Ge–Te–Ge 97°).", "No moments survive from a start with parallel spins.", "The band gap is indirect, from Γ to a point near k = (0, 1, 0.33). The least direct gap lies at Γ. Here k is in the reciprocal axes of the conventional cell."]}, "run_times": {"relaxation_and_ground_state": ["The learned potential PET-MAD, first guess at the structure, which DFT may not use (6 atoms): 11 s on 4 vCPUs (Intel Xeon).", "r²SCAN single point, 6 runs (6 atoms): from 7 s (120 k-points, light settings) to 14 s (320 k-points) on 4 vCPUs (AMD EPYC), summing to 64 s.", "r²SCAN relaxation (6 atoms, 144 k-points, 7 steps): 20 s on 4 vCPUs (AMD EPYC).", "r²SCAN single point with band energies, 3 runs (6 atoms, 200 k-points): from 9 s (bands at 20 k-points) to 25 s (bands at 176 k-points) on 4 vCPUs (AMD EPYC), summing to 46 s.", "r²SCAN+SOC single point with band energies (6 atoms, 120 k-points, bands at 10 k-points): 22 s on 4 vCPUs (AMD EPYC).", "Together these used 11 vCPU-minutes."]}}